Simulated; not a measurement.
{"formula": "KCdVBr6", "space_group": "C2/c", "property": "refractive index and optical absorption", "method": {"name": "r²SCAN+U+rVV10 by independent particles, moved to HSE06's gap, without excitons, local fields, phonons or spin–orbit coupling", "program": "dft", "known_error": "We have no test on magnets, and in our tests on 54 other crystals with direct gaps over 1.2 eV, it missed the refractive index measured below the gap by 3% on average."}, "notes": ["In a magnet one shift for all transitions is crude, and those within an ion's own shell, which colour many such crystals, are missing.", "The onsets share the error of HSE06's gap. In our tests on 44 magnetic insulators of 3d metals, HSE06 missed the measured gap, mostly an edge of absorption, by 0.7 eV on average, and was usually too wide.", "The remaining notes are on the crystal's structure and ground state.", "In our tests on five chlorides and bromides, the gap in r²SCAN with a U was up to 1.5 eV too narrow.", "r²SCAN+U+rVV10 can choose the wrong magnetic order, or give one to a crystal that really has none.", "With a U, an order of the d orbitals can distort a crystal far more than it really does."], "caution": "The crystal's structure or ground state is in some doubt; see the notes after the results.", "structure": {"cell": {"a": 6.912, "b": 11.993, "c": 13.746, "beta": 90.55}, "sites": [["K", "4a", 0, 0, 0], ["Cd", "4e", 0, 0.3336, 0.25], ["V", "4e", 0, 0.668, 0.25], ["Br", "8f", 0.1236, 0.4887, 0.8616], ["Br", "8f", 0.1685, 0.1916, 0.8604], ["Br", "8f", 0.201, 0.1788, 0.3591]], "relaxed_in": "r²SCAN+U+rVV10 (U = 1 eV on V)", "starting_structure": "a calculated one from the Alexandria database"}, "values": {"refractive_index_at_long_wavelengths": 1.87, "electronic_permittivity": 3.5, "refractive_index_at_589_nm": 1.94, "refractive_index_at_589_nm_by_polarisation": {"at 14° from c": 1.9, "along b": 1.95, "at 15° from a": 1.96}, "birefringence_at_long_wavelengths": 0.038, "birefringence_at_589_nm": 0.054, "abbe_number": null, "onset_of_direct_absorption_at_1_per_μm_eV": 2.75, "onset_above_band_gap_eV": 0.01, "onset_of_direct_absorption_at_10_per_μm_eV": 4.66, "direct_absorption_at_589_nm_per_μm": 0, "efficiency_of_an_ideal_solar_cell_0.5_μm_thick_by_direct_absorption_percent": 6.7}, "ground_state": {"method": "r²SCAN+U+rVV10", "program": "dft", "energy_above_hull_meV_per_atom": 37, "magnetic_order": "antiferromagnetic", "kind_of_order_is_decided_in_this_method": false}, "notes_on_the_results": {"notes": ["Every transition is moved up by 1.25 eV, which makes the least direct gap 2.73 eV, as in HSE06. That is also its band gap.", "The transition across r²SCAN+U+rVV10's least direct gap is weak: its Kane energy 2|p|²/m is 0.01 eV, as a mean over polarisations. Several states lie at each end, and the Kane energy is summed over those at one end. The first transition at that point whose mean Kane energy is 1 eV or more lies 2.45 eV higher.", "Some polarisation reaches 1 per μm at 2.73 eV, and at 2.86 eV all of them do, a spread of 0.12 eV. The first polarisation lies perpendicular to the bc plane and the last at 20° from c, 72° apart. In between, the strongest absorption falls back to 1.8 per μm, at 2.85 eV.", "Up to 10 eV, the mean ε₂, smoothed by 0.1 eV, has 5 peaks, of which the lowest in energy and the most prominent are 0.62 at 3.5 eV, 3.5 at 6.3 eV, 3.1 at 7.2 eV and 4.2 at 8.9 eV.", "The mean index rises by 0.0654 from 656 to 486 nm, for an Abbe number of 14.3, which doesn't count, since the crystal absorbs at or near those wavelengths.", "Sunlight (AM1.5G) offers 3.7 mA/cm² above the band gap of 2.73 eV, of which a film 500 nm thick on a mirror, with no reflection at its front, absorbs 3.0. With only the radiative loss of a perfect absorber with that gap, a film's efficiency would be 6.7%.", "The remaining notes are on the crystal's structure and ground state.", "The crystal's relaxation began in space group P-31c with 18 atoms in the primitive cell, and didn't keep that symmetry.", "The magnetic order is undecided, since the lowest states are too close to rank with confidence.", "The gap depends on the order: in r²SCAN+U+rVV10 and on the same k-points, another state, with a net moment of 2.0 μB per formula unit, has a gap that is 0.11 eV narrower."]}, "run_times": {"this_property": ["HSE06 single point with band energies (36 atoms, 4 k-points, bands at 7 k-points, spin-polarised): 4.0 min on 32 vCPUs (Intel Xeon).", "r²SCAN+U+rVV10 single point with independent-particle optics (36 atoms, 40 k-points, 385 bands, k·p interpolation between the k-points, spin-polarised): 6.9 min on 16 vCPUs (Intel Xeon).", "r²SCAN+U+rVV10 single point with independent-particle optics (36 atoms, 40 k-points, 1 k-point for the optics, 78 empty bands, spin-polarised): 5.0 min on 16 vCPUs (Intel Xeon).", "Together these used 5.3 vCPU-hours."]}}